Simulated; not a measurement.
{"formula": "Cr4GeTe8", "space_group": "F-43m", "property": "lattice thermal conductivity", "of": {"temperature_K": 600}, "method": {"name": "the phonons' Boltzmann equation with three-phonon, four-phonon and isotope scattering but none by electrons or spins, and wave-like tunnelling between branches, on forces from r²SCAN+rVV10", "program": "The DFT code, phono3py 4.13 and FourPhonon 1.3, with our own scripts for the force constants", "known_error": "In our test on six metals, against the lattice's part in published calculations that have the electrons' scattering, three came within 15% and three were about 2 to 4 times too high, and four carbides and nitrides that we checked for their high values were 4 to 9 times too high."}, "notes": ["The crystal is taken as perfectly ordered, and any mixing of its elements on one kind of site, as in a solid solution, would usually lower the conductivity, and greatly if their masses differ widely.", "The conductivity is a mean over directions, for the perfect lattice as it is at 0 K, whether or not that survives to this temperature.", "The force constants were fitted to the forces in 60 randomly displaced supercells, without the long-range forces of Born charges, which need a gap.", "The forces are those of the ferromagnetic state that was calculated, at 0 K. Heat that the spins carry is left out, and so is their scattering of phonons. That scattering would lower the lattice's part, above all where the spins are disordered.", "The strongest bonds set the cubic forces' share, which says little of a loosely held atom.", "The carriers' medians are weighted by the heat that each mode carries, and that of the free path needn't be the product of the other two. These medians follow whichever modes still carry the heat, so more scattering can raise them.", "Branches are counted from the lowest at each wavevector.", "The phonons' mesh has 729 wavevectors, and a listed mode's share of the heat is that of all its equivalent wavevectors together. The modes nearest Γ also stand for the longer waves that the mesh misses, so their shares, and those of the lowest frequencies, depend on the mesh.", "Tunnelling between branches is in the conductivity, and is left out of the shares of the heat and of the medians.", "An element's sites are numbered in the order in which the structure lists them.", "The heat capacity and the diffusivity too are the vibrations' alone.", "The supercells' electrons are smeared by 0.2 eV, which weakens any anomaly that comes from the Fermi surface.", "Wavevectors q are in the reciprocal axes of the conventional cell.", "The values leave out spin–orbit coupling.", "The remaining notes are on the crystal's structure and ground state.", "r²SCAN+rVV10 can give a metal moments that are too large, or that the real one lacks, and can choose the wrong order."], "caution": "Some of these results are doubtful; see the notes after them.", "structure": {"cell": {"a": 11.289}, "sites": [["Cr", "16e", 0.3823, 0.3823, 0.3823], ["Ge", "4a", 0, 0, 0], ["Te", "16e", 0.1371, 0.1371, 0.1371], ["Te", "16e", 0.6199, 0.6199, 0.6199]], "relaxed_in": "r²SCAN+rVV10", "starting_structure": "a calculated one, made by putting other elements into a structure from the Materials Project or the Crystallography Open Database and relaxing it with the learned potential PET-OMat"}, "values": {"conductivity_W_per_m_K": 2.3, "isotopically_pure_conductivity_W_per_m_K": 2.3, "conductivity_in_100_nm_grains_W_per_m_K": 1.5, "frequency_below_which_heat_is_carried_in_100_nm_grains_cm-1": {"50%": 36, "90%": 74}, "percent_of_heat_by_the_lowest_three_branches_in_100_nm_grains": 76, "lattice_thermal_diffusivity_mm2_per_s": 1.5, "isochoric_heat_capacity_MJ_per_m3_K": 1.48, "heat_carriers": {"median_free_path_nm": 35, "median_speed_km_per_s": 1.6, "median_lifetime_ps": 20, "percent_of_heat_capacity_that_carries_half_the_heat": 1.2}, "frequency_below_which_heat_is_carried_cm-1": {"50%": 31, "90%": 65}, "percent_of_heat_by_frequency_cm-1": {"0 to 10": 9, "10 to 20": 20, "20 to 30": 19, "30 to 40": 22, "40 to 50": 12, "50 to 60": 6, "60 to 70": 5, "70 to 80": 3, "80 to 90": 2, "over 90": 3}, "percent_of_heat_by_branch": {"1": 25, "2": 31, "3": 27, "4": 2, "5": 3, "6": 2, "7 to 39": 10}, "modes_that_carry_the_most_heat": [{"branch": 3, "at": "q = (1/9, 1/9, 1/9)", "equivalent_wavevectors": 8, "frequency_cm-1": 19, "speed_km_per_s": 3.2, "lifetime_ps": 60, "percent_of_heat": 6.7}, {"branch": 2, "at": "q = (1/9, 1/9, 1/9)", "equivalent_wavevectors": 8, "frequency_cm-1": 9, "speed_km_per_s": 1.6, "lifetime_ps": 170, "percent_of_heat": 4.3}, {"branch": 1, "at": "q = (1/9, 1/9, 1/9)", "equivalent_wavevectors": 8, "frequency_cm-1": 9, "speed_km_per_s": 1.6, "lifetime_ps": 170, "percent_of_heat": 4.3}, {"branch": 3, "at": "q = (1/3, 1/9, 1/9)", "equivalent_wavevectors": 24, "frequency_cm-1": 33, "speed_km_per_s": 2.8, "lifetime_ps": 22, "percent_of_heat": 4.1}, {"branch": 3, "at": "q = (2/9, 0, 0)", "equivalent_wavevectors": 6, "frequency_cm-1": 20, "speed_km_per_s": 3.0, "lifetime_ps": 46, "percent_of_heat": 3.0}, {"branch": 3, "at": "q = (2/9, 2/9, 0)", "equivalent_wavevectors": 12, "frequency_cm-1": 29, "speed_km_per_s": 2.9, "lifetime_ps": 28, "percent_of_heat": 3.0}, {"branch": 1, "at": "q = (2/9, 0, 0)", "equivalent_wavevectors": 6, "frequency_cm-1": 12, "speed_km_per_s": 1.8, "lifetime_ps": 110, "percent_of_heat": 2.6}, {"branch": 2, "at": "q = (2/9, 0, 0)", "equivalent_wavevectors": 6, "frequency_cm-1": 12, "speed_km_per_s": 1.8, "lifetime_ps": 110, "percent_of_heat": 2.6}], "heat_capacity_weighted_anharmonic_linewidth_percent_of_frequency": 2.1, "cubic_forces_at_classical_thermal_displacements_percent_of_harmonic": 29, "four_phonon_percent_of_heat_carrying_phonons_scattering": 10, "tunnelling_percent_of_conductivity": 5}, "ground_state": {"method": "r²SCAN+rVV10", "program": "dft", "energy_above_hull_meV_per_atom": 39, "magnetic_order": "ferromagnetic"}, "notes_on_the_results": {"notes": ["Its phonons live so long that scattering by electrons, which is left out, may well dominate. So the conductivity may be several times too high, and fall too fast with temperature.", "In r²SCAN+rVV10 the crystal has no gap, or one of under 0.1 eV. Heat that electrons carry, which is most of a good metal's, is left out, and so is their scattering of phonons. In our test, InAs, InSb and black phosphorus, whose calculated gaps are under 0.1 eV, came within 13% of their measured conductivities. Cu, TiC and θ-TaN came within 15% of the lattice's part in published calculations that have that scattering, but W was 4 times as high. Al was about 2 to 3.5 times as high as published even without it. TiN, HfN, TaC and NbC, which were checked for their high values, were 4 to 9 times as high as published lattice parts.", "The conductivity would be 11% higher without four-phonon scattering, and 1% lower in the relaxation-time approximation.", "Our own correction for the longest sound waves, which phono3py's mesh samples poorly, gives 11% of the conductivity.", "The grains' walls are taken to scatter every phonon. The conductivity in grains includes 0.10 W/(m K) of tunnelling, which was calculated again with the walls' scattering added to the modes' widths.", "Tunnelling isn't calculated again for the mean values without four-phonon scattering and with one isotope of each element, but is held at 0.10 W/(m K).", "By the fitted force constants, the lowest optical mode at Γ is 63 cm⁻¹, with 76% of its kinetic energy on Te (51% on Te1 and 25% on Te2), 14% on Ge and 10% on Cr; and the lowest mode of the waves that double the cell, at L, is 33 cm⁻¹, moving the atoms mostly across the wavevector, with 80% of its kinetic energy on Te (41% on Te2 and 39% on Te1) and 16% on Cr. Under 40 cm⁻¹ the fit can be off by tens of cm⁻¹, and can hide a weak instability. A mode can be low because its atoms are heavy, so these shares needn't show which atom is held most loosely.", "A separate calculation of its harmonic spectrum, by frozen waves, found no imaginary mode at its own wavevectors.", "The remaining notes are on the crystal's structure and ground state.", "The crystal's relaxation began in space group Imm2 with 13 atoms in the primitive cell, and ended within 0.03 Å of the higher symmetry of space group F-43m.", "Spin–orbit coupling takes the ground state's density of states at the Fermi level from 0.27 to 0.20 per eV per atom."]}, "run_times": {"this_property": ["Drawing of randomly displaced supercells: 1 s on 4 vCPUs (AMD EPYC).", "r²SCAN+rVV10 single point, 64 runs (spin-polarised): from 29 s (39 atoms, 18 k-points) to 3.1 min (39 atoms, 45 k-points) on 16 vCPUs, summing to 80 min.", "phono3py and FourPhonon, phonon Boltzmann transport with three-phonon scattering and randomly sampled four-phonon processes, after a fit of force constants to given forces (13 atoms, 729 three-phonon q-points): 74 s on 16 vCPUs (AMD EPYC).", "Together these used 22 vCPU-hours."]}}